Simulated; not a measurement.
{"formula": "ScNiBi", "space_group": "F-43m", "property": "point defect", "of": {"defect": "N on Bi's site"}, "method": {"name": "HSE06 supercell at one k-point, with the atoms held where r²SCAN left them after a search in PBEsol, and corrected for its size", "program": "VASP 6.6.1, with our DFT code for the band gap and the permittivities, our DFT code for the step to the valence-band top, and pydefect 0.10.1 for the correction", "known_error": "This sort of defect wasn't checked systematically, but donors' levels deeper than 0.1 eV were 0.3 eV from measured ones on average, and anion vacancies' 0.5 eV. Any check of this hybrid's levels against measurement, here or in the notes, used r²SCAN's step from the supercell's highest filled level to the valence-band top. None was repeated with the hybrid's own step, which is used here. That step is calculated in our DFT code, and is taken to be the same in VASP."}, "notes": ["An electron that might trap itself beside it wasn't sought. Only the nearest neighbours are listed, so longer bonds may be left out.", "The remaining notes are on the crystal's structure and ground state.", "Without spin–orbit coupling, the gap in r²SCAN of a compound of Pb, Bi or Po can be far wider than the real one, as it is in PbTe and Bi₂Te₃."], "caution": "Some of these results are doubtful; see the notes after them.", "structure": {"cell": {"a": 6.21}, "sites": [["Sc", "4a", 0, 0, 0], ["Ni", "4c", 0.25, 0.25, 0.25], ["Bi", "4b", 0.5, 0.5, 0.5]], "relaxed_in": "r²SCAN", "starting_structure": "a calculated one from the Materials Project"}, "values": {"host_band_gap_eV": 0.26, "stable_charges": [0, -1, -2, -3], "further_charges_may_be_stable": true, "transition_levels": [{"charges": "0/-1", "above_valence_band_eV": null, "below_conduction_band_eV": null}, {"charges": "-1/-2", "above_valence_band_eV": null, "below_conduction_band_eV": null}, {"charges": "-2/-3", "above_valence_band_eV": null, "below_conduction_band_eV": null}]}, "ground_state": {"method": "r²SCAN", "program": "our DFT code", "energy_above_hull_meV_per_atom": 0, "magnetic_order": "none"}, "notes_on_the_results": {"notes": ["Charges from +2 to −4 were calculated, in a supercell of 48 atoms whose images lie 10.8 Å apart. There, at one mean-value k-point, away from Γ, VASP relaxed 28 defect structures with PBEsol, and then, with r²SCAN, the best at each charge that the defect held. A relaxation stops, often at its first step in the second functional, once it is predicted to gain under 4 meV more in the first or 8 meV in the second, and that gain is counted. One that runs out of steps may have up to 50 meV left. The size correction (after Kumagai and Oba) uses a static permittivity of 24.", "VASP then ran HSE06 on six of the defect's structures and on the perfect cell, with the atoms held. Those are the states that were stable in r²SCAN or might become so, and the hybrid hasn't tested any other charge. The valence-band top is the perfect cell's highest level, moved by HSE06's own step from its k-point to the true top, and the gap of 0.3 eV is HSE06's by our DFT code. These values leave out spin–orbit coupling, which narrows the ground state's gap by 0.05 eV. The step from the perfect cell's highest filled level to the valence-band top is 0.61 eV, by two HSE06 runs in our DFT code on r²SCAN's structures: the perfect supercell at its one k-point, and the crystal's own cell on a k-mesh. Having only one k-point shifts that level, usually downwards through the exact exchange, and counting the step from it cancels that error.", "A carrier that is widely spread in r²SCAN isn't shown to be localised in the hybrid. In so small a cell its exchange with itself and the size correction then make its level too deep, so that isn't settled. In our tests such acceptors came out 0.15 to 0.35 eV deeper than measured.", "As the Fermi level rises through the gap, the defect's charge goes from 0 to −1, then −2, then −3. (0/−1) isn't settled: at a charge of 0, a further hole may well be held like the one before it, but this method can't show by how much. (−1/−2) isn't settled, and came out 0.07 eV above the valence-band top and 0.19 eV below the conduction-band bottom. (−2/−3) isn't settled, and came out 0.16 eV above the valence-band top and 0.10 eV below the conduction-band bottom. It isn't known whether the defect can turn positive.", "At a charge of −1, with one unpaired electron and 59% of the atoms' spin on five Sc and one N, it has 1 Ni at 1.95 Å and 3 Sc at 2.01 to 2.13 Å, where Bi had 4 Ni at 2.69 Å and 6 Sc at 3.10 Å (of which 3 Sc are now 3.49 to 4.16 Å away and 3 Ni are now 3.15 to 3.95 Å away), and lies 1.3 Å off the site, and one Sc atom has moved 1.2 Å towards the defect's site. At a charge of −2, it has 1 Ni at 1.93 Å and 4 Sc at 1.96 to 2.23 Å, where Bi had 4 Ni at 2.69 Å and 6 Sc at 3.10 Å (of which 2 Sc are now 4.10 Å away and 3 Ni are now 3.30 to 3.43 Å away), and lies 1.1 Å off the site, and one Sc atom has moved 2.2 Å towards the defect's site. At a charge of −3, with one unpaired electron, it has 1 Ni at 1.94 Å and 4 Sc at 1.96 to 2.23 Å, where Bi had 4 Ni at 2.69 Å and 6 Sc at 3.10 Å (of which 2 Sc are now 4.08 Å away and 3 Ni are now 3.30 to 3.44 Å away), and lies 1.2 Å off the site, and one Sc atom has moved 2.2 Å towards the defect's site.", "Where this defect's charge is −1, −2, −3 or −4, an atom has left its site, or a carrier lies some way off, so the defect has no clear centre. The size correction's point charge is then put at whichever of several places, among the defect's parts, makes the correction largest. One point charge describes so extended a defect only roughly, so those energies and their levels are less sure.", "This method has missed carriers that trap themselves on low-spin Co in its oxides, so it may miss one on Ni here, and a level near a band edge may in truth be deeper. That near the conduction-band bottom, and at so high a charge, (−1/−2) and (−2/−3) may not lie in the gap at all, given the error of the correction for the cell's size.", "These further numbers aren't settled. By HSE06's own states, at 0, −1, −2, −3 and −4, (0/−1) lies 0.07 eV inside the valence band."]}, "run_times": {"this_property": ["Our DFT code, r²SCAN single point (3 atoms, 6×6×6 k-mesh): 5 s on 4 vCPUs (AMD EPYC).", "Our DFT code, HSE06 single point with band energies (3 atoms, 6×6×6 k-mesh, bands at 1 k-point): 13 s on 16 vCPUs (AMD EPYC).", "Our DFT code, r²SCAN single point with band energies (3 atoms, 7×7×7 k-mesh, bands at 4 k-points): 6 s on 4 vCPUs (AMD EPYC).", "Our DFT code, r²SCAN DFPT Γ-point phonons, permittivity and Born charges with their ground state (3 atoms, 7×7×7 k-mesh, further k-points of its own for the field's response): 20 s on 4 vCPUs (AMD EPYC).", "pydefect, finite-size charge corrections, 32 runs: 2 to 3 s each on 4 vCPUs, summing to 70 s.", "Our DFT code, HSE06 single point of the perfect supercell for the step to the valence-band top (48 atoms, 1 k-point): 15 s on 16 vCPUs (Intel Xeon).", "Our DFT code, HSE06 single point with band edges for the step to the valence-band top (3 atoms, 392 k-points): 8 s on 16 vCPUs (Intel Xeon).", "Its runs, timed or not, include those on the perfect crystal, and the semilocal search for the defect's structures."]}}